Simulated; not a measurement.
{"formula": "Sr2Mn(PO4)(P2O7)", "space_group": "P2_1/c", "property": "surface energy and band edges", "of": {"face": "(0 0 1)", "termination": "half a plane of O, with half a plane of O at 1.19 Å and P at 1.42 Å beneath it as cut"}, "method": {"name": "r²SCAN+U (U = 1.7 eV on Mn) on a slab, with HSE06 for the band edges that are marked so", "program": "dft", "known_error": "Magnets with a gap are untested, and on ten faces of other crystals ionisation energies were on average 0.8 eV too low in r²SCAN and 0.4 eV off in HSE06, and up to 1.7 and 1.1 too low. No slab in those tests had a U."}, "notes": ["The slab was started in the crystal's magnetic order, and no other was tried at the face.", "The band edges are the crystal's own, and leave out the face's states in the gap.", "The moments are sizes, for each element's outermost atoms, however deep those lie. Each is within a sphere whose radius is about 0.4 of its atom's shortest bond, so a change in that bond at the face changes the value by that alone.", "The cut isn't flat, but goes round some atoms.", "The cut breaks 4.4 Mn–O (1.94 Å) and 4.4 Sr–O (2.49 Å) bonds per nm², besides 8.8 Sr–O (3.16 to 3.18 Å) contacts, for the two new faces together.", "The slab is bare and stoichiometric. A learned potential (PET-OMat) chose its cut and starting positions, from which r²SCAN+U relaxed it, with its middle held. A reconstruction may have been missed.", "The remaining notes are on the crystal's structure and ground state.", "In our tests on oxides, the gap in r²SCAN with a U missed measured ones by 0.5 eV on average, and was about as often too wide as too narrow.", "r²SCAN+U can choose the wrong magnetic order, or give one to a crystal that really has none."], "caution": "Some of these results are doubtful; see the notes after them.", "structure": {"cell": {"a": 6.668, "b": 6.849, "c": 19.124, "beta": 99.29}, "sites": [["Sr", "4e", 0.1615, 0.0402, 0.2685], ["Sr", "4e", 0.185, 0.1423, 0.5724], ["Mn", "4e", 0.4592, 0.6315, 0.6235], ["P", "4e", 0.0569, 0.1374, 0.908], ["P", "4e", 0.3212, 0.6898, 0.4566], ["P", "4e", 0.3236, 0.5406, 0.2288], ["O", "4e", 0.0056, 0.1867, 0.449], ["O", "4e", 0.1297, 0.5209, 0.6246], ["O", "4e", 0.1876, 0.5012, 0.4687], ["O", "4e", 0.191, 0.6928, 0.255], ["O", "4e", 0.191, 0.6616, 0.9142], ["O", "4e", 0.1942, 0.1366, 0.7025], ["O", "4e", 0.2033, 0.1799, 0.8566], ["O", "4e", 0.4113, 0.7401, 0.0317], ["O", "4e", 0.4233, 0.6119, 0.1638], ["O", "4e", 0.4896, 0.5158, 0.7156], ["O", "4e", 0.4982, 0.6198, 0.4194]], "relaxed_in": "r²SCAN+U (U = 1.7 eV on Mn)", "starting_structure": "a measured one from the Crystallography Open Database", "slab": {"atoms": 136, "thickness_A": 37.7, "surface_cell": {"a": 6.67, "b": 6.85, "gamma": 90.0}}}, "values": {"surface_energy_J_per_m2": 0.81, "ionisation_energy_eV": 7.79, "electron_affinity_eV": 6.32, "ionisation_energy_hse06_eV": 8.88, "electron_affinity_hse06_eV": 5.9, "gap_at_face_eV": 1.1, "filled_surface_states_above_valence_top_eV": 0.15, "empty_surface_states_below_conduction_bottom_eV": 0.22, "tensile_surface_stress_averaged_over_directions_N_per_m": 2.2, "outer_atoms_move_out_from_slab_middle_A": {"O": -0.18}, "moment_within_spheres_of_topmost_atoms_μB": {"Mn": 3.38}, "their_moment_within_spheres_in_the_crystal_μB": {"Mn": 3.38}}, "ground_state": {"method": "r²SCAN+U", "program": "dft", "energy_above_hull_meV_per_atom": 0, "magnetic_order": "ferromagnetic", "kind_of_order_is_decided_in_this_method": false}, "notes_on_the_results": {"notes": ["In HSE06 the crystal and the slab may have their open shells in different states, so its band edges are less sure.", "In the slab's middle, the orbitals that have a U started from the crystal's own filling. Near its faces they went on from a thinner slab's, which had started from that too. The free atoms were slightly shaken. Some or all of the outer Mn ions ended in another filling than the crystal's. The outer ions' other fillings weren't searched, and one may lie lower.", "The remaining notes are on the crystal's structure and ground state.", "The magnetic order is undecided, since the lowest states are too close to rank with confidence.", "The gap depends on the order: in r²SCAN+U and on the same k-points, another state, with opposed spins and no net moment, has a gap that is 0.26 eV wider."]}, "run_times": {"this_property": ["The learned potential PET-OMat, first guess at the structure, which DFT may not use (68 atoms): 22 s on 4 vCPUs (AMD EPYC).", "The learned potential PET-OMat, screening and relaxations of candidate slabs, 5 runs: from 8 s (at most 96 atoms) to 13 min (at most 200 atoms, 7 faces) on 16 vCPUs, summing to 26 min.", "r²SCAN+U relaxation in a fixed cell, 10 runs (spin-polarised): from 74 s (68 atoms, 12 k-points, 7 steps) to 22 min (204 atoms, 8 k-points, cell with vacuum, 7 steps) on 16 vCPUs (AMD EPYC), summing to 55 min.", "r²SCAN+U relaxation in a fixed cell (204 atoms, 8 k-points, spin-polarised, cell with vacuum, 7 steps): 9.6 min on 32 vCPUs (AMD EPYC).", "r²SCAN+U single point, 14 runs (spin-polarised): from 26 s (68 atoms, 12 k-points) to 12 min (204 atoms, 10 k-points, cell with vacuum) on 16 vCPUs (AMD EPYC), summing to 46 min.", "r²SCAN+U single point with band energies, 4 runs (spin-polarised): from 18 s (68 atoms, 9 k-points, bands at 1 k-point) to 18 min (204 atoms, 10 k-points, bands at 11 k-points, cell with vacuum) on 16 vCPUs (AMD EPYC), summing to 44 min.", "HSE06 single point with band energies (68 atoms, 9 k-points, bands at 1 k-point, spin-polarised): 95 s on 32 vCPUs (AMD EPYC).", "HSE06 single point, 2 runs (136 atoms, 3 k-points, spin-polarised, cell with vacuum): 1.7 to 2.8 h each on 32 vCPUs.", "HSE06 single point (68 atoms, 4 k-points, spin-polarised, cell with vacuum): 61 min on 16 vCPUs (AMD EPYC).", "Together these used 210 vCPU-hours.", "These runs were for 3 cuts of its faces together."]}}